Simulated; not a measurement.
{"series": "The resistance of grain boundaries in ZrN (rock salt): the misorientation of the (113) twin, on other planes through [1-10]", "what_changes": "the plane's inclination to (113). A member keeps its usual name, which may be another description of the same boundary.", "about": "These values are gathered from the members' own records, and the series may have further members that aren't given here. A pair of members is compared in the methods that have both. The methods disagree on it if two put it in opposite orders, each by more than any stated margin, and it's otherwise too close to tell if one is within that margin. Signs are counted likewise. A percentage is null where the mean size is within the margin. Agreement between methods doesn't show that they're right.", "quantities": [{"quantity": "the specific resistance at 300 K, in fΩ m²", "methods_and_checks": ["Landauer transmission from plane-wave DFT, in r²SCAN, PBEsol and LAK (the meta-GGA of Lebeda, Aschebrock and Kümmel), across one flat, ordered boundary that r²SCAN relaxed from potentials' proposals. The resistance leaves out the perfect crystals' ballistic one. We found no usable measurement of the resistance of a boundary or fault in such a compound. On elemental metals' clean boundaries this method missed its lab check, as in earlier studies, since real polycrystals resisted up to several times as much."], "members": [{"member": "Σ11 (113)[1-10] symmetric tilt boundary, at 0.0°", "note": "In the transmission's longer slab r²SCAN leaves a force of 0.23 eV/Å on a relaxed atom.", "r²SCAN": 4.95, "PBEsol": 4.43, "LAK": 5.24}, {"member": "Σ11 (332)[1-10] symmetric tilt boundary, at 90.0°", "note": "Few or none of the search's random starts led straight to this form, so a lower one may well exist. In the transmission's longer slab r²SCAN leaves a force of 0.19 eV/Å on a relaxed atom.", "r²SCAN": 1.47, "PBEsol": 1.37, "LAK": 1.53}], "agreement": {"margin": 0.02, "all methods": {"on_each_member's_sign": {"agree": 2, "disagree": 0}, "on_each_pair's_order": {"agree": 1, "disagree": 0}}, "PBEsol against r²SCAN": {"on_each_member's_sign": {"agree": 2, "disagree": 0}, "on_each_pair's_order": {"agree": 1, "disagree": 0}, "mean_difference": -0.31, "mean_absolute_difference_as_percent_of_the_mean_size": 9.7, "mean_absolute_difference_in_changes_between_members_as_percent_of_their_mean_size": 12.1}, "LAK against r²SCAN": {"on_each_member's_sign": {"agree": 2, "disagree": 0}, "on_each_pair's_order": {"agree": 1, "disagree": 0}, "mean_difference": 0.175, "mean_absolute_difference_as_percent_of_the_mean_size": 5.5, "mean_absolute_difference_in_changes_between_members_as_percent_of_their_mean_size": 6.6}}}]}